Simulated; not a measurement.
{"defect": "a dangling bond on Si, backed by three N", "passivant": "NH₂", "place": "1.0 Å into the amorphous Si₃N₄ from interface 2, the N face, (000-1), of Al₀.₂₅Ga₀.₇₅N under Si₃N₄", "stack": "Si₃N₄ on the polar faces of Al₀.₂₅Ga₀.₇₅N", "series": ["one dangling bond's passivants (at H168, a dangling bond on Si, backed by three N) in a stack of Si₃N₄ on the polar faces of Al₀.₂₅Ga₀.₇₅N, by the passivant", "NH₂ on the dangling bonds in a stack of Si₃N₄ on the polar faces of Al₀.₂₅Ga₀.₇₅N", "NH₂, at the dangling bond that H168 leaves in a stack of Si₃N₄ on the polar faces of Al₀.₂₅Ga₀.₇₅N, and in stacks of the same bonding, by the channel's share of Al"], "model": "The clean cell has 292 atoms and is 11.5 × 11.5 Å in the plane. It repeats 12 Å of Al₀.₂₅Ga₀.₇₅N and 11 Å of amorphous Si₃N₄, with no vacuum. In the plane the Al₀.₂₅Ga₀.₇₅N has r²SCAN's lattice constant of GaN (a = 3.184 Å). About a quarter of each plane's cations are Al, at random, but its band edges are an ordered alloy's. The film is one small network of about 3.0 g/cm³, which stands in for the glass. 10% of its atoms are H, which its band edges and permittivity leave out. Interface 1 has ten Ga–N and three Al–N bonds to the film. Interface 2 has seven N–Si bonds to the film, with three threefold N atoms left unbonded to it. Both faces' bonding was chosen by counting electrons, to fill every bond and to offset the crystal's polarisation. In r²SCAN the highest filled level, which lies mostly on N in the film, is 0.5 eV over the channel's valence edge. The cell has one twofold N atom, five fourfold N atoms and one fivefold Si atom. The cell has the bonds of a model of Si₃N₄ on the polar faces of GaN. That is one of 48 networks that were annealed by switching bonds under a model of springs, with 21 H atoms on chosen sorts of site. The learned potential PET-MAD relaxed the lowest, and r²SCAN chose among eight for a low energy, a clean gap, a small field in the channel and a usual density. The cell was aged until 47 anneals and pushes with PET-MAD proposed nothing that r²SCAN put 0.01 eV lower. r²SCAN then relaxed its atoms and its period. A real interface has many local structures, and this is only one.", "method": "Plane-wave PAW DFT in our DFT code, with waves that fade out about a cutoff of 510 eV and end at 561, the one k-point (¼, ¼, ¼) and 0.01 eV of Gaussian smearing. The meta-GGA r²SCAN and the screened hybrid HSE06 each relaxed all the atoms, at a fixed lattice. The learned potential PET-MAD, which knows no charge, relaxed 12 starts of the bare defect and 60 with the passivant, and proposed their forms. Rough neutral single points, and then the relaxed states' orbitals, suggested which charges could be stable with the Fermi level between about 0.0 and 5.0 eV on HSE06's scale below. No charge past ±4 was tried, nor past ±2 in a cell that differs from the clean one only by an O atom or an added H. r²SCAN relaxed the likeliest forms, and any that were built by rule, with the charge +1, 0 or −1 when bare and +4, +3, +2, +1 or 0 with the passivant. In each charge that the passivated one held, it also relaxed any new form among the lowest two that another learned potential found from those forms and 32 or more distortions. For the passivated defect that search had two rounds, whose starts and forms are counted together, repeats included. The second had more and other distortions, and handed up to twice as many forms to r²SCAN. HSE06 relaxed the lowest of them, and further starts. Each charge's lowest state was then solved again with a free spin and a search for lower electronic states. A charge counts only if it stays at the defect, and its periodic images are removed by this study's own solution of Komsa and Pasquarello's model for layered dielectrics. The single points are only of the charges that HSE06 holds. So small a cell can't show a shallow level. A layer's band edges are calculated apart, in the same functional on a k-mesh, and lined up by the potential at its inner atoms. They are the bulk material's, and lack a thin layer's confinement, though a monolayer's are those of the lone sheet. A crystal's have r²SCAN's shift from spin–orbit coupling, which nothing else has, and a glass's lie in the tails of its bands. No energy has vibrations or temperature.", "known_errors": "Against 10 measured activation energies of H₂'s reaction with dangling bonds and of the H's loss, with zero-point terms, HSE06 was 0.35 eV off on average (16% of their size). That missed our marks, but beat predicting no change between like cases. The others' mean misses were: HISS 0.36 eV (17%), r²SCAN 0.39 eV (18%). At the Si and Ge of a channel, its barriers counted from H₂ in the gas were on average 0.33 eV too low (21%), and its energies to free an H atom 0.48 eV too high (18%). Some of the measured barriers count from H₂ dissolved in the oxide, which could move that first error by 0.1 eV (6%) either way. Those are all in Si, SiGe, SiC or SiO₂, and no other material's, passivant's or step's energy was checked. r²SCAN's anharmonic X–H stretches were on average 2.6% from 12 measured ones, some of them on free surfaces. That failed our check, as it did no better between like cases than predicting no change. Against 10 measured levels of dangling bonds at Si and SiC under SiO₂, HSE06 was 0.58 eV off on average (28% of the gap). That failed our check, as it did no better between like cases than predicting no change. On Si its +1/0 levels were on average 0.31 eV too low (28%), and its 0/−1 levels 0.13 eV too high (12%). On SiC those of a C adatom over a second-layer C, which may not be the measured centre, were 2.01 eV too high (62%). On the hollow site, which was tried afterwards, its +1/0 level was 0.43 eV too low (13%), and its 0/−1 level 0.92 eV too high (28%). Against 46 measured levels of main-group defects in bulk crystals, placed in the middle of such stacks' channels, HSE06 gave a value for 43, and was 0.13 eV off on average (7% of the gap). That missed our marks, but beat predicting no change between like cases. Against 24 measured levels of transition metals placed likewise, HSE06 was 0.18 eV off on average (13% of the gap). That passed our check. Against 9 measured levels in insulators, which are less surely assigned, HSE06 gave a value for 7, and was 0.54 eV off on average (8% of the insulator's calculated gap), mostly too low. That missed our marks, but beat predicting no change between like cases. Against 36 measured valence offsets at insulators, HSE06 was 0.73 eV off on average (36% of their size), mostly too low. That missed our marks, but beat predicting no change between like cases. HSE06's isotropic hyperfine couplings were a median of 22% from 9 measured ones. That missed our marks, but beat predicting no change between like cases. This stack's HSE06 barrier for holes from Al₀.₂₅Ga₀.₇₅N into amorphous Si₃N₄, at its (0001) face, is 0.83 eV (19% of the latter layer's calculated gap) under one laboratory's measurement. This stack's HSE06 barrier for electrons from Al₀.₂₅Ga₀.₇₅N into amorphous Si₃N₄, at its (0001) face, is 0.70 eV (94%) over one laboratory's measurement. At the nitride's K centre (a dangling bond on Si with three N behind it), HSE06 had the neutral's spin on that Si, as measured, at 6 of 6 sites, and the measured negative U at 2 of 6 sites (with no value at 1). The mean of its two levels was 1.22 eV too low (27% of the gap). This is no independent check. A 4×4 k-mesh moved r²SCAN's formation energies of seven defects by up to 0.03 eV (about 1%) in a stack on Si that is 12 Å wide, and a Si vacancy's by 0.18 eV (about 5%) in one of 11 Å. The search for forms had one round unless the method says two, and it can miss a lower one, above all in a glass. After one round, a harder search put some charge over 0.1 eV lower in r²SCAN in 18 of 70 random defects, by 0.55 eV on average (19% of those formation energies) and up to 1.3. After two, a third round did so in 8 of 50 others, by 0.47 eV on average (23% of those formation energies) and up to 1.0. A state with fewer than two unpaired electrons had our DFT code's light search for lower electronic states, and its standard one lowered none of 180 such states. In 139 defects, VASP's r²SCAN levels on the same structures differed by 0.02 eV on average (0.8% of the first layer's HSE06 gap). In 73 cases drawn at random, a wider search from another seed found a passivated form over 0.1 eV lower in r²SCAN for 21, by up to 3.44 eV (74% of its binding energy). In 69 cases, VASP's r²SCAN binding energy on the same structures differed by 0.03 eV on average (0.5%).", "notes": ["The stack was built round an H atom at this site, so a larger passivant may have less room than one that was there as the insulator grew.", "In each charge the search preferred forms in which the passivant stays as a cap on that atom. One with other bonds can be lower.", "In HSE06 the valence band of amorphous Si₃N₄ reaches into the gap of Al₀.₂₅Ga₀.₇₅N, to 0.53 eV, so a level or a Fermi level under that lies in that band.", "With the passivant: Other charges were tried only in r²SCAN, which gave none that HSE06 took up. This cell can't show a shallow level."], "conventions": "Edges, levels and orbitals count from each functional's own valence edge of Al₀.₂₅Ga₀.₇₅N, where that layer comes nearest to the bare defect. A built-in field makes that edge vary with depth, which moves any energy that changes the charge. A binding energy is what it takes to remove the passivant, and a reaction energy is negative where passivation gives energy off. An energy at an edge or at mid-gap has the Fermi level there in Al₀.₂₅Ga₀.₇₅N, and each defect in its lowest held charge. Atoms keep their numbers in the clean stack, added ones follow those, and z runs across the layers. Each near atom is at its periodic image nearest the defect, so a bond may cross the cell's edge. An IAO charge is an atom's charge in our DFT code's intrinsic atomic orbitals.", "band_edges_eV": {"HSE06": {"Al₀.₂₅Ga₀.₇₅N": {"valence": 0.0, "conduction": 3.72}, "amorphous Si₃N₄": {"valence": 0.53, "conduction": 4.98}}, "HISS": {"Al₀.₂₅Ga₀.₇₅N": {"valence": 0.0, "conduction": 4.6}, "amorphous Si₃N₄": {"valence": 0.49, "conduction": 5.76}}, "TASK": {"Al₀.₂₅Ga₀.₇₅N": {"valence": 0.0, "conduction": 3.68}, "amorphous Si₃N₄": {"valence": 0.62, "conduction": 5.13}}, "r²SCAN": {"Al₀.₂₅Ga₀.₇₅N": {"valence": 0.0, "conduction": 2.9}, "amorphous Si₃N₄": {"valence": 0.61, "conduction": 4.17}}, "G₀W₀ from HSE06, in the bulk crystal, on HSE06's scale, with no like correction to the defect's levels": {"known_error": "G₀W₀'s edges aren't shown to be better than the hybrids'. It has no vertex terms or vibrations, its gap of Si is 1.41 eV, or 26% over the 1.12 measured at room temperature, and a start from r²SCAN made seven crystals' gaps 6 to 15% narrower.", "Al₀.₂₅Ga₀.₇₅N": {"valence": -0.83, "conduction": 3.66}}}, "binding_energy_eV": {"against a free NH₂ radical": {"with both in charge 0": {"HSE06": 4.24, "HISS": 4.42, "r²SCAN": 4.27}, "at the valence edge": {"HSE06": 1.01, "HISS": 0.84, "r²SCAN": 1.73}, "at mid-gap": {"HSE06": 2.87, "HISS": 3.15, "r²SCAN": 3.18}, "at the conduction edge": {"HSE06": 3.96, "HISS": 3.84, "r²SCAN": 4.27}}}, "reaction_energy_at_mid-gap_eV": {"exchanging atoms with N₂ molecules and H₂ molecules": {"HSE06": -1.39, "HISS": -1.79, "r²SCAN": -1.69}, "from NH₃, giving off 1/2 H₂": {"HSE06": -0.28, "HISS": -0.57, "r²SCAN": -0.7}}, "effect on the gap of Al₀.₂₅Ga₀.₇₅N": {"bare, it has a deep level in the gap; with the passivant, it is neutral across the gap": ["HSE06", "HISS", "r²SCAN"]}, "lowest_held_charges_as_the_Fermi_level_rises_through_that_gap": {"bare": {"HSE06": ["+1", "0", "−1"], "HISS": ["+1", "0", "−1"], "TASK": ["+1", "0", "−1"], "r²SCAN": ["+1", "0"]}, "passivated": {"HSE06": ["0"], "HISS": ["0"], "r²SCAN": ["0"]}}, "charge_transition_levels_eV": {"bare": {"+1/0": {"HSE06": 3.23, "HISS": 3.58, "TASK": 2.84, "r²SCAN": 2.54}, "0/−1": {"HSE06": 3.44, "HISS": 4.03, "TASK": 3.32, "r²SCAN": 2.93}}, "passivated": "No deep level was found."}, "agreement_of_the_functionals": {"spread_of_the_binding_energy_at_mid-gap": "0.31 eV, or 11% of HSE06's binding energy", "all_give_the_reaction_with_the_elements_one_sign": true, "all_give_one_effect_on_the_gap": true}, "bare_at_mid-gap_in_HSE06": [{"charge": "+1", "net_spin_moment_mu_B": 0, "atoms": [{"atom": "Si167", "bonds_angstrom": {"N259": 1.722, "N248": 1.753, "N8": 1.784, "N7": 1.938}, "bond_angles_degrees": [94.6, 105.6, 111.0, 113.3, 114.6, 116.6], "iao_charge": 1.46, "iao_charge_in_the_clean_stack": 1.28}], "new_bonds_angstrom": {"N7–Si167": 1.94}, "largest_move_of_a_host_atom_angstrom": {"within 5 Å": 1.27, "beyond": 0.14}, "included_correction_for_periodic_images_eV": 0.1}], "passivated_in_HSE06": [{"charge": "0", "net_spin_moment_mu_B": 0, "atoms": [{"atom": "N293", "bonds_angstrom": {"H295": 1.008, "H294": 1.015, "Si167": 1.718}, "bond_angles_degrees": [108.7, 111.5, 119.9], "iao_charge": -0.93}, {"atom": "H294", "bonds_angstrom": {"N293": 1.015}, "iao_charge": 0.31}, {"atom": "H295", "bonds_angstrom": {"N293": 1.008}, "iao_charge": 0.3}, {"atom": "Si167", "bonds_angstrom": {"N293": 1.718, "N8": 1.753, "N259": 1.753, "N248": 1.805}, "bond_angles_degrees": [101.0, 108.2, 110.2, 110.9, 111.4, 114.6], "iao_charge": 1.49, "iao_charge_in_the_clean_stack": 1.28}], "new_bonds_angstrom": {"Si167–N293": 1.72, "N293–H294": 1.01, "N293–H295": 1.01}, "largest_move_of_a_host_atom_angstrom": {"within 5 Å": 0.17, "beyond": 0.04}, "included_correction_for_periodic_images_eV": 0.0, "near_atoms_angstrom": {"N293": [0.01, 0.26, 0.13], "H294": [-1.0, 0.3, -0.01], "H295": [0.46, 0.78, -0.6], "Si167": [0.53, -1.34, 0.48], "H163": [-0.19, 1.68, 1.44], "N259": [-0.7, -2.46, -0.08], "N8": [0.58, -1.3, 2.23], "N273": [0.21, -1.19, -2.38], "N248": [2.11, -1.71, -0.31], "Si227": [-0.94, 0.19, -2.73], "N271": [-0.31, 1.86, -2.29], "Al23": [-0.73, -0.02, 2.92], "N11": [-0.26, 1.77, 2.46], "Si195": [-0.31, -2.71, -1.74], "H174": [2.73, 1.24, 1.36], "N252": [2.28, 0.8, -2.25], "N5": [-2.39, -0.48, 2.39], "Si189": [1.88, -2.01, -2.06], "N288": [-2.64, -0.21, -2.22], "Si212": [1.3, 2.07, -2.82], "Ga26": [2.32, -0.72, 2.89], "Si230": [3.49, 1.31, -1.03], "Ga20": [0.18, -3.12, 2.85]}}], "hydrogen's_vibrations_in_r²SCAN": {"charge": "0", "stretches_with_only_that_bond's_atoms_moving_per_cm": [{"bond": "N293–H295", "length_angstrom": 1.008, "with_H": {"harmonic": 3571, "anharmonic_fundamental": 3414}, "with_D": {"harmonic": 2609, "anharmonic_fundamental": 2525}}]}, "higher_forms_with_the_passivant": {"charge 0": {"r²SCAN": [{"eV_higher": 0.96, "net_spin_moment_mu_B": 0, "new_bonds_angstrom": {"H163–N263": 1.04, "Si167–N293": 1.8, "Si227–N293": 2.24, "N293–H294": 1.03, "N293–H295": 1.02}, "broken_bonds_angstrom": {"N11–H163": 2.26}}]}}, "charges_tried_and_not_held_with_the_passivant": {"r²SCAN": {"+4": "a hole lay in the stack's own filled states, wholly or in part", "+3": "a hole lay in the stack's own filled states, wholly or in part", "+1": "a hole lay in the stack's own filled states, wholly or in part"}}, "run_times": ["r²SCAN relaxation in our DFT code, 7 runs (291 to 292 atoms): 58 to 359 s each on 16 vCPUs (AMD EPYC, Intel Xeon).", "search of the defect's forms with the learned potential PET-MAD, 3 runs (291 to 294 atoms): 282 to 598 s each on 16 vCPUs (Intel Xeon).", "r²SCAN single point with a search for lower states in our DFT code, 4 runs (291 to 292 atoms): 137 to 439 s each on 16 vCPUs (AMD EPYC, Intel Xeon).", "r²SCAN rough single points on the proposed forms in our DFT code, 4 runs (291 to 294 atoms): 39 to 155 s each on 16 vCPUs (AMD EPYC, Intel Xeon, Intel Xeon Platinum 8259CL).", "HSE06 relaxation in our DFT code (292 atoms): 342 s on 16 vCPUs (AMD EPYC).", "HSE06 single point with a search for lower states in our DFT code, 4 runs (291 to 292 atoms): 37 to 44 s each on one H200.", "HSE06 relaxation in our DFT code, 3 runs (291 atoms): 22 to 30 s each on one H200.", "HISS single point with a search for lower states in our DFT code, 4 runs (291 to 292 atoms): 51 to 62 s each on one H200.", "TASK single point with a search for lower states in our DFT code, 4 runs (291 to 292 atoms): 134 to 349 s each on 16 vCPUs (AMD EPYC, Intel Xeon).", "r²SCAN relaxation in our DFT code, 14 runs (294 atoms): 11 to 32 s each on one H100.", "relaxations with a learned potential, and not DFT, 2 runs (294 atoms): 15 to 17 s each on one shared H100.", "r²SCAN single point with a search for lower states in our DFT code (294 atoms): 12 s on one H100.", "HSE06 relaxation in our DFT code (294 atoms): 17 s on one H100.", "HSE06 single point with a search for lower states in our DFT code (294 atoms): 36 s on one H100.", "HISS single point with a search for lower states in our DFT code (294 atoms): 61 s on one H100.", "r²SCAN displacements of hydrogen in our DFT code (294 atoms): 403 s on 16 vCPUs (AMD EPYC 9755)."]}